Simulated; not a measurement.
{"property": "nucleation of a metal on a surface: a small cluster, flat against heaped", "metal": "W", "atoms": 6, "substrate": "bare monoclinic WO₃(001)", "series": ["W clusters on bare monoclinic WO₃(001), by the number of atoms", "Clusters of 6 atoms on bare monoclinic WO₃(001), by the metal", "Clusters of 6 W atoms, by the substrate"], "slab": "The slab was cut from the bulk crystal, with 4 layers of octahedra, of which the lowest 2 are held. Half of the outer W keep their upright O. Its back is bare and relaxed. Its cell has 128 atoms. The crystal's relaxed lattice is up to 2.5% from the measured one (Acta Cryst. B 25, 1420), and the slab's W planes lie 3 to 4% further apart than in that relaxed crystal. A metal can give electrons to this oxide's low empty band. Its energies would then depend more on the cell, the k-mesh and any self-trapping, which weren't tested here.", "method": "Plane-wave PAW DFT, with a dipole correction, a 2×2 k-mesh and 0.03 eV of Gaussian smearing, from which the energies are extrapolated to none. r²SCAN+rVV10 (cutoff 570 eV) chose the structures. PBEsol (510 eV) and rev-vdW-DF2 (510 eV) relaxed those again wherever they give a value, with no wider search. All are on r²SCAN+rVV10's lattice. HSE06+D3(BJ) (510 eV) gives single points on r²SCAN+rVV10's structures. In the DFT code each final energy had a search for lower electronic states with collinear spins, which doesn't try every magnetic order. There is no spin–orbit, zero-point or thermal term, and no vibrations were calculated. The free atom is in each method's lowest state, which needn't be the real atom's.", "search": "The learned potentials PET-MAD-S v1.6.0 and PET-OMat-S v1.0.0 (with D3) and a third one relaxed 598 random, grown and altered starts, some of them as deep as the lone adatom, and any that split or came within 4.3 Å of its periodic image was dropped. r²SCAN+rVV10 at 450 eV on a 1×1 k-mesh shifted off Γ began to relax 40 of their low structures, and went on with 9, of which 4 had the full settings. A potential also chose some of the relaxations' steps, but every structure here ends on DFT's own forces (at most 0.06 eV/Å, or 0.08 in the other relaxed methods).", "definitions": "A cluster is heaped if an atom sits on top of others, or stands over 1.2 Å above one and clearly further from the slab, so an upright one counts. Any other is called flat, and can be tilted, puckered or even three-dimensional. Either may be a saddle. One under which a bond of the slab has parted counts apart, as reacted. Reactions, alloying and defects weren't searched for. But for their difference, the energies are of the lower of flat and heaped, and a positive binding is a gain.", "known_errors": "This method missed our own marks against measurements. In r²SCAN+rVV10, dimers' binding on metals had a median error of 47% (0.09 eV; always guessing the measured median gives 34%), too strong in 6 of 14, with the right sign in 10 of 11 changes over 0.1 eV. Lone atoms' binding, nearly all on metals, had a median error of 26% (0.53 eV; always guessing the measured median gives 15%), too strong in 21 of 26, with the right sign in 48 of 62 changes over 0.1 eV. Whether the flat cluster of six is the lower gave the observed wetting in 50 of 59 pairs, and wrongly said 'wets' in 9 and 'does not wet' in 0, while guessing that metals alone are wetted gets 50. No nitride, silica or passivated face was among these. A search of twice the effort from another seed, on 25 random pairs of this sort, ended over 0.1 eV lower for 8 of 129 structures and as much higher for 1 (by at most 1.2 eV, or 11% of that one's binding against free atoms). It found 6 forms that the first hadn't, and missed 3. With a denser mesh (and a metal one layer thicker) or a wider sheet, the binding per atom of 12 clusters of four against free atoms moved by at most 0.09 eV (2%). Heaped less flat moved by at most 0.11 eV (10% of its mean size), but for one case whose new search missed the lowest heap, by 2.0 eV.", "doubts": ["Some of these results are doubtful; see the notes after them."], "note": "Its flat form's atoms differ in height by 1.6 Å, so that form isn't a level layer.", "energies_eV": {"heaped less flat, for the whole cluster (positive if flat is lower)": {"r²SCAN+rVV10": -2.38, "PBEsol": -2.2, "rev-vdW-DF2": -2.43, "HSE06+D3(BJ)": -2.44}, "binding per atom, against lone adatoms": {"r²SCAN+rVV10": -0.42, "PBEsol": -0.5, "rev-vdW-DF2": -0.17, "HSE06+D3(BJ)": -0.06}, "binding of the last atom, against a lone adatom": {"r²SCAN+rVV10": -0.47, "PBEsol": -0.7, "rev-vdW-DF2": -0.17}, "energy per atom over the bulk metal": {"r²SCAN+rVV10": 2.25, "PBEsol": 2.11, "rev-vdW-DF2": 2.04}, "binding per atom, against free atoms": {"r²SCAN+rVV10": 6.1, "PBEsol": 7.03, "rev-vdW-DF2": 6.69, "HSE06+D3(BJ)": 5.73}, "binding against two clusters, of 4 and 2 atoms": {"r²SCAN+rVV10": 0.76, "PBEsol": -0.02, "rev-vdW-DF2": 0.72, "HSE06+D3(BJ)": 1.73}, "binding against two clusters, of 3 and 3 atoms": {"r²SCAN+rVV10": 0.63, "PBEsol": -0.34, "rev-vdW-DF2": 1.1}}, "agreement_on_the_sign": {"heaped less flat, for the whole cluster (positive if flat is lower)": "all 4 methods agree", "binding per atom, against lone adatoms": "all 4 methods agree"}, "reacted_over_the_lowest_intact_in_r²SCAN+rVV10_eV": -0.16, "structures_in_r²SCAN+rVV10": {"surface_cell_ang": [[10.42, 0.0], [-0.04, 10.42]], "flat": {"shape": "planar", "raised_atoms": 0, "distances_between_neighbours_ang": [2.35, 2.35, 2.41, 2.5, 2.52, 2.6, 2.77, 2.8, 2.85], "each_atom's_nearest_in_the_slab_ang": ["O 2.00", "O 1.99, O 2.07", "O 1.98", "O 2.01, O 2.02", "O 1.95, O 1.98", "O 1.95"], "heights_over_the_clean_slab's_highest_atom_but_H_ang": [-0.02, -0.06, 0.63, 0.25, -0.48, 1.16], "largest_move_of_a_slab_atom_but_H_ang": 0.79, "bader_charge_e": 4.33, "atoms'_Hirshfeld_moments_muB": [1.2, -0.2, 0.1, 0.1, -0.2, 0.1], "moment_of_the_cell_muB": 2.5, "work_function_eV": 4.29, "binding_within_the_cluster_lifted_off_and_frozen_eV": 19.7, "binding_of_that_frozen_cluster_to_the_slab_eV": 14.53, "distance_to_its_periodic_image_ang": 5.2, "atoms_from_its_middle_ang": ["W 0.69 2.15 -0.27", "W -0.99 0.29 -0.31", "W 1.28 -0.47 0.39", "W -0.80 -2.28 0.00", "W -1.49 3.06 -0.73", "W 1.31 -2.75 0.92"], "nearest_slab_atoms_ang": ["O 2.40 -3.61 -0.44", "O -2.56 1.61 0.00", "O -1.34 2.92 -2.70", "O 2.57 0.71 -0.56", "O -0.91 0.09 -2.29", "O 1.35 2.44 -2.14", "O -0.86 -2.62 -1.98", "O -2.26 -3.66 -0.24", "O -0.89 5.01 -1.66", "W -2.48 1.32 -2.30", "W 0.38 3.96 -2.68", "O -3.54 -0.27 -1.90", "O -3.53 4.91 -2.06", "W -2.33 -4.06 -2.06", "O -4.01 2.40 -2.46", "W 0.37 -1.32 -2.77", "W 3.02 1.23 -2.39", "O 1.74 -0.08 -2.87"]}, "heaped": {"shape": "three-dimensional", "raised_atoms": 2, "distances_between_neighbours_ang": [2.33, 2.37, 2.46, 2.47, 2.49, 2.49, 2.49, 2.54, 2.57, 2.89, 2.94, 3.0], "each_atom's_nearest_in_the_slab_ang": ["O 1.98", "O 3.95", "O 2.03, O 2.19", "O 3.19", "O 2.06, O 2.21, O 2.27", "O 1.98"], "heights_over_the_clean_slab's_highest_atom_but_H_ang": [0.7, 2.65, 0.39, 2.31, -0.25, 1.13], "largest_move_of_a_slab_atom_but_H_ang": 0.38, "bader_charge_e": 2.79, "atoms'_Hirshfeld_moments_muB": [0.2, 0.1, 0.3, 0.1, 0.0, 0.2], "moment_of_the_cell_muB": 1.0, "work_function_eV": 3.58, "binding_within_the_cluster_lifted_off_and_frozen_eV": 24.53, "binding_of_that_frozen_cluster_to_the_slab_eV": 12.09, "distance_to_its_periodic_image_ang": 7.9, "atoms_from_its_middle_ang": ["W 1.17 1.32 -0.46", "W 1.02 -0.17 1.49", "W 1.19 -1.15 -0.76", "W -1.13 0.66 1.16", "W -1.06 0.73 -1.40", "W -1.18 -1.39 -0.03"], "nearest_slab_atoms_ang": ["O 2.44 2.55 -1.35", "O -2.43 -2.34 -1.24", "O 2.64 -2.48 -1.26", "O -2.31 2.36 -1.27", "O 1.33 -1.26 -2.95", "O -1.28 -0.73 -3.05", "O -0.79 1.73 -3.42", "W 0.41 0.20 -3.68", "W -2.34 2.81 -3.05", "W 2.98 -2.49 -3.05", "O -3.50 1.36 -3.52", "O 1.85 1.29 -3.68"]}, "reacted": {"shape": "three-dimensional", "distances_between_neighbours_ang": [2.39, 2.44, 2.45, 2.53, 2.54, 2.55, 2.57, 2.67, 2.74, 2.75, 2.89, 2.92], "each_atom's_nearest_in_the_slab_ang": ["O 2.07, O 2.29", "O 2.01", "O 1.92", "O 1.92, O 2.03", "O 1.99, O 2.09", "O 1.91"], "heights_over_the_clean_slab's_highest_atom_but_H_ang": [-0.49, 0.34, 1.93, 0.13, -0.09, 1.26], "slab_bonds_parted": {"O–W": 1}, "largest_move_of_a_slab_atom_but_H_ang": 2.39, "bader_charge_e": 4.2, "atoms'_Hirshfeld_moments_muB": [0.0, 0.1, -0.3, 0.0, 0.0, -0.2], "moment_of_the_cell_muB": 0.5, "work_function_eV": 4.1, "distance_to_its_periodic_image_ang": 6.4, "atoms_from_its_middle_ang": ["W -1.18 0.11 -1.00", "W 1.26 1.48 -0.17", "W 0.03 -0.38 1.41", "W -0.69 -2.21 -0.38", "W 1.49 -0.91 -0.60", "W -0.90 1.91 0.74"], "nearest_slab_atoms_ang": ["O -1.75 3.13 -0.46", "O -0.82 -2.10 1.53", "O 3.21 -1.91 -0.64", "O 2.69 2.77 -0.74", "O -0.32 -3.20 -2.12", "O -1.03 -0.43 -2.99", "O 1.75 -1.18 -2.66", "O -2.82 1.32 -2.04", "W -2.00 -2.14 -2.74", "O -0.30 2.06 -2.75", "W 0.75 0.49 -2.99", "O -3.46 -1.10 -2.33", "W 3.42 -2.22 -2.47", "O 2.31 1.52 -3.04", "W -1.85 3.12 -2.36"]}}, "states_in_HSE06+D3(BJ)": {"flat": {"moment_of_the_cell_muB": -2.5, "work_function_eV": 4.09}, "heaped": {"moment_of_the_cell_muB": 1.0, "work_function_eV": 3.55}, "clean slab": {"band_edges_from_the_vacuum_on_a_2x2_mesh_through_Gamma_eV": [-9.0, -6.79]}, "D3's_part_of_heaped_less_flat_which_can_jump_with_coordination_eV": 0.54}, "lone_adatom": {"binding_against_the_free_atom_eV": {"r²SCAN+rVV10": 6.52, "PBEsol": 7.53, "rev-vdW-DF2": 6.86, "HSE06+D3(BJ)": 5.79}, "in_r²SCAN+rVV10": {"each_atom's_nearest_in_the_slab_ang": ["O 1.94, O 1.95, O 1.96, O 2.02, O 2.02"], "heights_over_the_clean_slab's_highest_atom_but_H_ang": [-1.2], "largest_move_of_a_slab_atom_but_H_ang": 0.62, "bader_charge_e": 2.19, "atoms'_Hirshfeld_moments_muB": [0.8], "moment_of_the_cell_muB": 1.5, "work_function_eV": 5.35}}, "free_atom's_unpaired_electrons": {"r²SCAN+rVV10": 6.0, "PBEsol": 6.0, "rev-vdW-DF2": 6.0, "HSE06+D3(BJ)": 6.0}, "bulk_metal_cohesive_energy_eV": {"r²SCAN+rVV10": 8.35, "PBEsol": 9.14, "rev-vdW-DF2": 8.73}, "clean_slab_in_r²SCAN+rVV10": {"band_edges_from_the_vacuum_on_a_2x2_mesh_through_Gamma_eV": [-8.25, -6.91]}, "other_runs": "Those of the lone adatom, the clean slab and the other references are in this pair's record of two atoms, and each smaller cluster's in its own.", "notes_on_the_results": {"doubts": ["Under the lone adatom, a slab atom over 4.5 Å away moved by 0.5 Å, so its energy may include a change of the surface itself.", "The lone adatom lies 1.2 Å below the slab's highest atom but H, and so in the surface or a hollow of it.", "An atom of the flat cluster of 5 lies 0.9 Å below the slab's highest atom but H, and so in the surface or a hollow of it.", "Under the heaped cluster of 5, a slab atom over 4.5 Å away moved by 0.6 Å, so its energy may include a change of the surface itself.", "In r²SCAN+rVV10 the lone adatom has sunk into the surface, while 5 of the 6 atoms of the cluster that the energies use lie over 1.5 Å higher. So its bindings against lone adatoms include the cost of bringing those up, and don't say how atoms bind when they meet on top of the surface.", "The lowest cluster of 2 lies at another depth than this size's, by over 1.5 Å. So a binding that counts from such a one includes a change of place, and can be large and of either sign.", "With 1, 2, 3, 4 and 6 W a reacted structure lies lower in r²SCAN+rVV10, so the intact ones that the energies use are only metastable.", "The program questioned the state or energy of the lone adatom in HSE06+D3(BJ) (dispersion_reference_change), the flat cluster in HSE06+D3(BJ) (dispersion_reference_change, excitonic_instability), the heaped cluster in HSE06+D3(BJ) (dispersion_reference_change) and the clean slab in HSE06+D3(BJ) (dispersion_reference_change)."]}, "run_times": ["relaxations with a learned potential, and not DFT, 5 runs (134 atoms): 2 to 41 s each on one shared H100.", "search for a cluster's structures on the learned potential PET-MAD-S v1.6.0 (134 atoms): 1,851 s on 8 vCPUs (AMD EPYC).", "search for a cluster's structures on the learned potential PET-OMat-S v1.0.0 (134 atoms): 1,423 s on 8 vCPUs (AMD EPYC).", "r²SCAN+rVV10 points of a first look at a cluster, in the DFT code, 14 runs (134 atoms): 398 to 1,392 s each on 8 vCPUs (AMD EPYC, AMD EPYC 9755, Intel Xeon).", "r²SCAN+rVV10 points of a first look at a cluster (first steps chosen on PET-MAD-S v1.6.0, corrected to them), in the DFT code, 7 runs (134 atoms): 492 to 1,902 s each on 8 vCPUs (AMD EPYC, AMD EPYC 9755, Intel Xeon).", "r²SCAN+rVV10 points of a first look at a cluster (first steps chosen on PET-OMat-S v1.0.0, corrected to them), in the DFT code, 10 runs (134 atoms): 565 to 3,354 s each on 8 vCPUs (AMD EPYC, AMD EPYC 9755, Intel Xeon).", "r²SCAN+rVV10 points that relax a cluster, in the DFT code, 5 runs (134 atoms): 941 to 2,942 s each on 8 vCPUs (Intel Xeon).", "r²SCAN+rVV10 points that relax a cluster (first steps chosen on PET-MAD-S v1.6.0, corrected to them), in the DFT code, 2 runs (134 atoms): 1,133 to 1,566 s each on 8 vCPUs (Intel Xeon).", "r²SCAN+rVV10 points that relax a cluster (first steps chosen on PET-OMat-S v1.0.0, corrected to them), in the DFT code, 2 runs (134 atoms): 3,065 to 5,537 s each on 8 vCPUs (Intel Xeon).", "r²SCAN+rVV10 points that relax a cluster, with the search for lower states, in the DFT code, 4 runs (134 atoms): 3,037 to 4,580 s each on 16 vCPUs (AMD EPYC, Intel Xeon).", "r²SCAN+rVV10 points that relax a cluster, with the search for lower states (first steps chosen on PET-MAD-S v1.6.0, corrected to them), in the DFT code (134 atoms): 2,013 s on 16 vCPUs (AMD EPYC).", "search for a cluster's structures at the lone adatom's depth, on the learned potential PET-MAD-S v1.6.0, 2 runs (134 atoms): 468 to 609 s each on 16 vCPUs (AMD EPYC).", "search for a cluster's structures at the lone adatom's depth, on the learned potential PET-OMat-S v1.0.0, 2 runs (134 atoms): 262 to 382 s each on 16 vCPUs (Intel Xeon).", "r²SCAN+rVV10 points of a first look at a cluster (first steps chosen on PET-MAD-S v1.6.0, corrected to them), in the DFT code, 4 runs (134 atoms): 35 to 61 s each on one H100.", "r²SCAN+rVV10 points of a first look at a cluster (first steps chosen on PET-OMat-S v1.0.0, corrected to them), in the DFT code, 5 runs (134 atoms): 29 to 38 s each on one H100.", "PBEsol points that relax a cluster, with the search for lower states, in the DFT code (134 atoms): 3,410 s on 16 vCPUs (Intel Xeon).", "rev-vdW-DF2 points that relax a cluster, with the search for lower states, in the DFT code (134 atoms): 1,957 s on 16 vCPUs (Intel Xeon).", "HSE06+D3(BJ) single point of a cluster on its slab, with the search for lower states, in the DFT code, 2 runs (134 atoms): 142 to 355 s each on one H100.", "r²SCAN+rVV10 single points of a cluster lifted off its slab, with the search for lower states, in the DFT code, 2 runs (6 atoms): 396 to 1,355 s each on 8 vCPUs (AMD EPYC, AMD EPYC 9755).", "PBEsol points that relax a cluster, with the search for lower states (first steps chosen on PET-MAD-S v1.6.0, corrected to them), in the DFT code (134 atoms): 1,152 s on 16 vCPUs (AMD EPYC).", "rev-vdW-DF2 points that relax a cluster, with the search for lower states (first steps chosen on PET-MAD-S v1.6.0, corrected to them), in the DFT code (134 atoms): 1,268 s on 16 vCPUs (Intel Xeon)."]}